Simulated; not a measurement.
{"formula": "TbInO3", "space_group": "P6_3cm", "property": "relaxed structure and ground state", "method": {"name": "rev-vdW-DF2", "program": "VASP 6.6.1", "in_general": "The crystal is relaxed with density functional theory in VASP, a plane-wave PAW code, using rev-vdW-DF2, a nonlocal van der Waals functional, with spin. DFT starts from a learned potential's guess (PET-MAD or PET-OMat) where that lies near the starting structure, and from the starting structure too where the guess goes far. A few collinear magnetic orders are tried wherever a moment survives, and the relaxation keeps the starting symmetry unless such an order lowers it. All this is at 0 K, for perfectly ordered crystals, without zero-point energy, spin–orbit coupling or a Hubbard U. VASP gives the energies, forces and stresses, and our own optimiser moves the atoms and the cell, with the stress corrected for the finite cutoff.", "caveats": ["Holding 4f in the core can leave false steps in formation energy against La and Lu, which keep it in the valence. We haven't measured them in rev-vdW-DF2. A frozen 4f shell overstates the lanthanides' contraction. In our r²SCAN tests against measured cells, insulators' volumes were typically 2% too large with Pr or Nd and 1 to 2% too small with Dy to Tm, against 0.5% too large with Y, La or Lu.", "Tb's filled 4f level can really lie above the anions' bands, and narrow the gap greatly. Tb₂O₃'s measured optical gap is 3.8 eV (quoted by Gillen et al., arXiv:1208.0503), while in our test HSE06 gave 5.1 with that shell frozen.", "Our PAW files hold the 4f electrons of Tb in the core, as those of a trivalent ion, so its 4f moments and levels are left out unless a method treats that shell by name."]}, "notes": ["Tb is calculated as trivalent, with its 4f electrons held in the core, so their moment and levels are left out."], "structure": {"cell": {"a": 6.33, "c": 12.324}, "sites": [["Tb", "2a", 0, 0, 0], ["Tb", "4b", "1/3", "2/3", 0.0373], ["In", "6c", 0.3335, 0, 0.271], ["O", "2a", 0, 0, 0.3038], ["O", "4b", "1/3", "2/3", 0.2409], ["O", "6c", 0.3048, 0, 0.0997], ["O", "6c", 0.3633, 0, 0.4404]], "relaxed_in": "rev-vdW-DF2", "starting_structure": "a measured one from the Crystallography Open Database", "before_relaxation": {"space_group": "P6_3cm", "cell": {"a": 6.309, "c": 12.307}, "sites": [["Tb", "2a", 0, 0, 0], ["Tb", "4b", "1/3", "2/3", 0.0321], ["In", "6c", 0.334, 0, 0.2688], ["O", "2a", 0, 0, 0.3], ["O", "4b", "1/3", "2/3", 0.246], ["O", "6c", 0.317, 0, 0.1001], ["O", "6c", 0.3654, 0, 0.4367]]}}, "values": {"volume_Å3_per_atom": 14.26, "density_g_per_cm3": 7.49, "formation_energy_eV_per_atom": -2.726, "band_gap_eV": 2.05, "least_direct_gap_eV": 2.18, "magnetic_order_without_4f_moments": "none"}, "measured": ["Measured at an unlisted temperature: a = 6.309 Å and c = 12.307 Å (Min et al., Crystals, 2023; COD 1568586). The relaxed volume is 0.8% larger. In the measured cell, the relaxed fractional coordinates put every atom within 0.08 Å of its measured place."], "notes_on_the_results": {"notes": ["Relaxed TbInO₃: space group P6_3cm, 30 atoms in the primitive cell, 14.26 Å³ per atom, 7.49 g/cm³", "Neighbours: Tb1 and Tb2 have 7 O at 2.29 to 2.51 Å. In has 5 O at 2.10 to 2.15 Å [InO₅ trigonal bipyramid]. O1 and O2 have 3 In at 2.14 to 2.15 Å and 1 Tb at 2.42 to 2.51 Å. O3 and O4 have 1 In at 2.10 to 2.12 Å and 3 Tb at 2.29 to 2.41 Å. The shortest Tb–In distance is 3.52 Å, In–In 3.65 Å and Tb–Tb 3.65 Å.", "Formation energy: −2.726 eV per atom, from hcp Tb (space group P6_3/mmc), tetragonal In (space group I4/mmm) and O₂ molecules.", "Holding 4f in the core can leave false steps in formation energy against La and Lu, which keep it in the valence. We haven't measured them in rev-vdW-DF2. A frozen 4f shell overstates the lanthanides' contraction. In our r²SCAN tests against measured cells, insulators' volumes were typically 2% too large with Pr or Nd and 1 to 2% too small with Dy to Tm, against 0.5% too large with Y, La or Lu. Tb's filled 4f level can really lie above the anions' bands, and narrow the gap greatly. Tb₂O₃'s measured optical gap is 3.8 eV (quoted by Gillen et al., arXiv:1208.0503), while in our test HSE06 gave 5.1 with that shell frozen.", "Magnetism: no moments survive from a start with parallel spins. Tb's 4f moment is left out, since its 4f electrons are held in the core.", "Band gap (rev-vdW-DF2): 2.05 eV, indirect, from a point near k = (0.39, 0, 0) to Γ. The least direct gap is 2.18 eV, at Γ. Here k is in the reciprocal axes of the conventional cell."]}, "run_times": {"this_calculation": ["The learned potential PET-OMat, first guess at the structure, which DFT may not use (30 atoms): 9 s on 4 vCPUs (AMD EPYC).", "VASP, rev-vdW-DF2 single point, 2 runs (30 atoms): 2.4 min (18 k-points, spin-polarised, light settings) and 2.7 min (75 k-points) on 32 vCPUs.", "The learned potential PET-OMat, finite-difference Hessian to precondition DFT's relaxation (30 atoms): 8 s on 4 vCPUs (AMD EPYC).", "VASP, rev-vdW-DF2 relaxation (30 atoms, 18 k-points, 3 steps): 5.2 min on 32 vCPUs (AMD EPYC).", "VASP, rev-vdW-DF2 single point with band energies (30 atoms, 32 k-points, bands at 53 k-points): 8.9 min on 32 vCPUs (Intel Xeon).", "Together these used 10 vCPU-hours."]}}